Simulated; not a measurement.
{"conductor": "TiAl (L10)", "space_group": "P4/mmm (123)", "shape": "a free-standing (111) film", "atoms_in_the_bare_cut's_repeat": "Al6Ti6", "nominal_thickness_nm_at_r²SCAN's_lattice": 1.39, "series": ["The (111) films of TiAl (L10)"], "about": "The ballistic conductance counts the channels that are open along the current, with the atoms at rest. It's the most that this perfect periodic structure could pass, with ideal contacts, and isn't a resistivity: a real line conducts far less once it's longer than a mean free path, and roughness can scatter its surface's states most.", "method": "Plane-wave PAW DFT in VASP, in r²SCAN, PBEsol and RPBE, at 450 eV, with the datasets Al and Ti_pv, about 15 Å of vacuum and no dipole correction. The structure is r²SCAN's, and in PBEsol and RPBE it's scaled evenly to that method's own bulk volume, without being relaxed again. The self-consistent run, which gives the work function, has a Gaussian smearing of 0.06 eV, and k-points that span 60 Å or more. In its fixed potential we took the bands and their slopes at 1392 k-points in r²SCAN, on a mesh that is 3 times as fine near the Fermi level. Our own script then continued each level linearly across its cell of that mesh, found the chemical potential at 300 K, and averaged the number of open channels over the electrons' energies. The bulk's values are calculated likewise, along the same direction. The nominal thickness is that of a layer that holds the conductor's atoms at the bulk's mean volume for an atom. The excess energy is at 0 K, over as much of the bulk crystal as its atoms make. 1 fΩ m² is 10⁻¹⁵ Ω m², and one quantum is 77.5 µS.", "structure_found_by": "It's a flat cut through the crystal. It keeps r²SCAN's bulk lattice along its plane, in the shortest repeat. PBEsol relaxed all its atoms, both as cut and from a shaken start with no symmetry. The shaken one ended no lower, to within 5 meV, so r²SCAN then relaxed the other. Longer repeats and other packings weren't searched, so it needn't be the lowest form, and a real film might reconstruct or break up. r²SCAN's relaxation has 0.1 eV of smearing, and k-points that span 40 Å or more. With those it also tried a start with parallel moments and one with mixed signs. The cell is 0.284 eV lower with moments, so it was relaxed again with them, and the other methods start from those. Each method's final run also started from larger moments, whose state is taken, with no further relaxation, if it's over 3 meV lower. Another magnetic order may be lower still.", "tests": "Our sums gave free electrons' exact conductance within 1% in one, two and three dimensions, but they can miscount at a node or a small gap, usually upwards, unless the mesh there is very fine. Several metals' bulk conductances are within about 1% of those that a second code, our DFT code, gave by another method, and CoSi's and CuAl2's within 3%. A finer mesh moved most tested bulks' by at most about 1%. In seven films, of Cu, Ru, Mo, NiAl, MoP, CoSi and NbAs, a cutoff of 600 eV, 5 Å more vacuum, denser k-points or a finer mesh for the bands moved r²SCAN's conductance by at most 1.1%, its excess energy by 0.4% and its work function by 0.03 eV (0.7%). ", "lab_check": "The conductance hasn't been checked against measurements. The work functions missed our check, on 24 clean faces of ten elements, in films of 1.5 nm or more, against Derry, Kern and Worth's recommended values (as arXiv:1902.07811 quotes them). On average r²SCAN's were 0.28 eV (5.9%) off, PBEsol's 0.20 eV (4.2%) and RPBE's 0.41 eV (8.7%), mostly too low, where our mark was 5%. Their changes between faces were 38 to 43% off, against a mark of 35%, though about 89% had the right sign.", "doubts": ["Its planes and directions are indexed in the four-atom, face-centred cell.", "Some of these results are doubtful; see the notes after them."], "results": {"r²SCAN": {"ballistic_conductance_along": {"[1-10]": {"in_quanta_of_2e2_over_h_per_nm_of_width": 8.3, "per_area_of_the_cross_section_per_fOhm_m2": 0.464, "the_bulk's_per_fOhm_m2": 0.841, "over_the_bulk's": 0.551, "quanta_with_the_chemical_potential_shifted_by_eV": {"-0.2": 9.82, "-0.1": 9.08, "+0.1": 9.08, "+0.2": 8.52}, "percent_in_the_up_spin": 43, "conductivity_over_the_bulk's_if_all_states_had_one_lifetime": 0.431}, "[11-2]": {"in_quanta_of_2e2_over_h_per_nm_of_width": 8.06, "per_area_of_the_cross_section_per_fOhm_m2": 0.45, "the_bulk's_per_fOhm_m2": 0.796, "over_the_bulk's": 0.566, "quanta_with_the_chemical_potential_shifted_by_eV": {"-0.2": 8.39, "-0.1": 8.17, "+0.1": 8.67, "+0.2": 8.37}, "percent_in_the_up_spin": 56, "conductivity_over_the_bulk's_if_all_states_had_one_lifetime": 0.469}}, "density_of_states_at_the_chemical_potential_per_eV_and_atom_of_the_conductor": 0.583, "the_bulk's_density_of_states": 0.778, "work_function_eV": 4.36, "excess_energy_eV_per_atom": 0.244, "excess_energy_per_nominal_surface_J_m2": 1.69, "moments_in_the_atoms'_spheres_muB": {"least": -0.22, "most": 1.12, "sum": 2.36}}, "PBEsol": {"lengths_scaled_by": 0.9942, "ballistic_conductance_along": {"[1-10]": {"in_quanta_of_2e2_over_h_per_nm_of_width": 10.2, "per_area_of_the_cross_section_per_fOhm_m2": 0.57, "the_bulk's_per_fOhm_m2": 0.887, "over_the_bulk's": 0.643, "quanta_with_the_chemical_potential_shifted_by_eV": {"-0.2": 11.1, "-0.1": 11.0, "+0.1": 10.2, "+0.2": 9.6}, "percent_in_the_up_spin": 44, "conductivity_over_the_bulk's_if_all_states_had_one_lifetime": 0.435}, "[11-2]": {"in_quanta_of_2e2_over_h_per_nm_of_width": 8.58, "per_area_of_the_cross_section_per_fOhm_m2": 0.482, "the_bulk's_per_fOhm_m2": 0.84, "over_the_bulk's": 0.573, "quanta_with_the_chemical_potential_shifted_by_eV": {"-0.2": 9.14, "-0.1": 9.39, "+0.1": 9.18, "+0.2": 9.01}, "percent_in_the_up_spin": 55, "conductivity_over_the_bulk's_if_all_states_had_one_lifetime": 0.359}}, "density_of_states_at_the_chemical_potential_per_eV_and_atom_of_the_conductor": 0.912, "the_bulk's_density_of_states": 0.891, "work_function_eV": 4.39, "excess_energy_eV_per_atom": 0.27, "excess_energy_per_nominal_surface_J_m2": 1.89, "moments_in_the_atoms'_spheres_muB": {"least": -0.02, "most": 0.59, "sum": 1.4}}, "RPBE": {"lengths_scaled_by": 1.0112, "ballistic_conductance_along": {"[1-10]": {"in_quanta_of_2e2_over_h_per_nm_of_width": 8.66, "per_area_of_the_cross_section_per_fOhm_m2": 0.479, "the_bulk's_per_fOhm_m2": 0.842, "over_the_bulk's": 0.568, "quanta_with_the_chemical_potential_shifted_by_eV": {"-0.2": 10.4, "-0.1": 9.5, "+0.1": 9.07, "+0.2": 9.86}, "percent_in_the_up_spin": 46, "conductivity_over_the_bulk's_if_all_states_had_one_lifetime": 0.416}, "[11-2]": {"in_quanta_of_2e2_over_h_per_nm_of_width": 7.8, "per_area_of_the_cross_section_per_fOhm_m2": 0.431, "the_bulk's_per_fOhm_m2": 0.798, "over_the_bulk's": 0.54, "quanta_with_the_chemical_potential_shifted_by_eV": {"-0.2": 8.5, "-0.1": 8.03, "+0.1": 8.22, "+0.2": 9.09}, "percent_in_the_up_spin": 59, "conductivity_over_the_bulk's_if_all_states_had_one_lifetime": 0.399}}, "density_of_states_at_the_chemical_potential_per_eV_and_atom_of_the_conductor": 0.767, "the_bulk's_density_of_states": 0.905, "work_function_eV": 4.2, "excess_energy_eV_per_atom": 0.227, "excess_energy_per_nominal_surface_J_m2": 1.54, "moments_in_the_atoms'_spheres_muB": {"least": -0.09, "most": 0.9, "sum": 1.96}}}, "agreement_on_the_conductance_per_area": {"[1-10]": {"range_across_methods_as_percent_of_their_mean": 21, "it_is": "below the bulk's in every method"}, "[11-2]": {"range_across_methods_as_percent_of_their_mean": 11, "it_is": "below the bulk's in every method"}}, "inside_the_film": {"about": "In r²SCAN. The shares of the conductance along [1-10] weigh each state by its projections on the atoms' spheres, which favour d orbitals.", "layers": 6, "spacings_of_the_top_layers_in_the_bulk_and_here_A": [[2.312, 2.31], [2.312, 2.314], [2.312, 2.313]], "percent_of_the_conductance_by_layer_from_the_top": [["AlTi", 13.8], ["AlTi", 18.3], ["AlTi", 17.9], ["AlTi", 17.9], ["AlTi", 18.3], ["AlTi", 13.8]]}, "structure_in_r²SCAN": {"repeat_A": [[2.8119, 0.0, 0.0], [0.0, 4.9412, 0.0]], "currents'_directions": {"[1-10]": [1.0, 0.0, 0.0], "[11-2]": [0.0, 1.0, 0.0]}, "atoms_A": [["Al", 2.812, 3.57, 7.44], ["Ti", 1.406, 1.077, 7.599], ["Al", 2.812, 0.125, 9.821], ["Ti", 1.406, 2.588, 9.837], ["Al", 2.812, 1.743, 12.151], ["Ti", 1.406, -0.717, 12.135], ["Al", 2.812, 3.339, 14.449], ["Ti", 1.406, 0.858, 14.464], ["Al", 2.812, 0.015, 16.779], ["Ti", 1.406, 2.494, 16.763], ["Al", 2.812, 1.512, 19.16], ["Ti", 1.406, -0.936, 19.001]], "their_moments_muB": [-0.01, 1.12, -0.01, 0.29, 0.0, -0.23, 0.0, -0.22, -0.01, 0.29, -0.01, 1.11]}, "notes_on_the_results": {"doubts": ["A start with moments didn't settle or gave no result, so a lower magnetic state may be missed.", "It has moments in r²SCAN, unlike the bulk in these runs. r²SCAN tends to overestimate a metal's moments, so they may be too large or spurious."]}, "run_times": ["r²SCAN relaxation of a bulk crystal, in VASP (2 atoms): 24 s on 16 vCPUs (AMD EPYC).", "r²SCAN bands of a bulk crystal, in VASP (2 atoms): 629 s on 16 vCPUs (Intel Xeon).", "PBEsol relaxation of a bulk crystal, in VASP, 2 runs (2 atoms): 21 to 22 s each on 16 vCPUs (AMD EPYC).", "PBEsol bands of a bulk crystal, in VASP (2 atoms): 284 s on 16 vCPUs (AMD EPYC).", "RPBE relaxation of a bulk crystal, in VASP, 2 runs (2 atoms): 9 to 23 s each on 16 vCPUs (AMD EPYC).", "RPBE bands of a bulk crystal, in VASP (2 atoms): 62 s on 16 vCPUs (AMD EPYC).", "PBEsol relaxation of a film, in VASP, 2 runs (12 atoms): 282 to 489 s each on 16 vCPUs (AMD EPYC).", "r²SCAN relaxation of a film, in VASP, 2 runs (12 atoms): 694 to 1,817 s each on 16 vCPUs (AMD EPYC).", "r²SCAN single point of a film, in VASP, 4 runs (12 atoms): 1,124 to 5,822 s each on 16 vCPUs (AMD EPYC).", "r²SCAN bands of a film, in VASP (12 atoms): 16,866 s on 16 vCPUs (AMD EPYC).", "r²SCAN single point of a bulk crystal, in VASP (2 atoms): 210 s on 16 vCPUs (AMD EPYC).", "PBEsol bands of a film, in VASP (12 atoms): 8,611 s on 16 vCPUs (AMD EPYC).", "PBEsol single point of a film, in VASP (12 atoms): 547 s on 16 vCPUs (AMD EPYC).", "PBEsol single point of a bulk crystal, in VASP (2 atoms): 55 s on 16 vCPUs (AMD EPYC).", "RPBE bands of a film, in VASP (12 atoms): 8,242 s on 16 vCPUs (Intel Xeon).", "RPBE single point of a film, in VASP (12 atoms): 450 s on 16 vCPUs (Intel Xeon).", "RPBE single point of a bulk crystal, in VASP (2 atoms): 95 s on 16 vCPUs (Intel Xeon)."]}